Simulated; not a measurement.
{"subject": "Diffusion of one Al adatom on W(110) under 3% of biaxial tension", "series": ["Adatoms on W(110) under 3% of biaxial tension, in which the adatom changes", "Al adatoms on W(110), under strain, in which the biaxial strain changes"], "substrate": "The cell has W₆₄ and one adatom, in 11.28 × 11.28 Å at 109°, and is 22.2 Å high. It was cut from the bcc crystal (a = 3.162 Å in r²SCAN+rVV10), with close-packed rows along x, and its lowest 32 atoms are held. The clean slab was relaxed in each semilocal method, also from one random shake, which found nothing lower by over 0.02 eV. No other reconstruction was tried, whatever the real face does.", "method": {"r²SCAN+rVV10": "Plane-wave PAW in the DFT code, with a cutoff of 450 eV (the middle of a smooth one), 3 × 3 k-points centred on Γ, Gaussian smearing of 0.15 eV extrapolated to zero, and a dipole correction. Sites and saddles were run without spin, unless a test of each found a lower magnetic state. Each site and saddle is converged to 0.03 eV/Å on DFT's own forces, and each saddle's DFT curvature along its path is negative or nearly zero, unless a doubt says otherwise. Forces had an SCF tolerance of 1e-6 eV an atom, which is looser than the default. Each energy had the default, and the program's search for lower electronic states.", "PBEsol": "Converged in the same way at its own lattice constant (-0.2%), with a cutoff of 420 eV. Its points began at r²SCAN+rVV10's, and it had no search of its own for other sites or paths.", "RPBE": "Converged in the same way at its own lattice constant (+1.1%), with a cutoff of 420 eV. Its points began at r²SCAN+rVV10's, and it had no search of its own for other sites or paths.", "search": "The learned potential PET-MAD-S v1.6.0, corrected to this case's 9 r²SCAN+rVV10 points, proposed the structures. From 6 unlike places it found 1 site and traced 2 paths between sites, and 2 exchanges with one surface atom, of which DFT followed the lowest if it came within about 0.6 eV of the hops. Every energy here is DFT's, but which sites a saddle joins, and the stability of each point in other directions, rest on that corrected potential. An exchange that DFT didn't follow can still end far below the adatom's lowest site.", "left_out": "The energies have no zero-point or thermal part, and no spin–orbit coupling. The cell is neutral, and the surface has no defects but those named."}, "known_errors": ["No measurement on a strained, capped, alloyed or partly covered metal was compared. Against 87 measured barriers on flat faces, mostly of metals, r²SCAN+rVV10's median error is 26% (0.08 eV), more often too high than too low, which misses our mark of 20%. Between cases that share an adatom or a substrate and differ by over 0.1 eV, it has the right order in 169 of 186 pairs, with a mean error of 47% of the mean difference. The measurements have errors too, and those of different laboratories sometimes differ severalfold. On the 67 that all three have, the median errors are 25% in r²SCAN+rVV10, 26% in PBEsol and 19% in RPBE.", "Against 26 measured adsorption energies of metal atoms, nearly all on metals, r²SCAN+rVV10's median error is 26% (0.53 eV; always guessing the measured median gives 15%), and it binds too strongly in 21. That misses our mark of 10%.", "A harder search from other starts, begun on another potential, was made for 24 random cases of this sort. It changed none of 31 barriers by over 0.03 eV, and 2 more had a value in only one of the searches. Rearranged structures are only met by chance, and it met one over 0.1 eV below the usual search's lowest in 1 of those cases. In one its lowest site was 1.6 eV (20%) higher.", "In 15 random cases on flat metals, two more layers with a finer k-mesh and more vacuum changed barriers by a mean of 0.01 eV (2% of their mean size) and at most 0.03 eV, and adsorption energies by a mean of 0.04 eV (1% or less of their mean size) and at most 0.14 eV. In 1 case the larger cell gave no barrier. In one more the two cells' lowest sites were unlike structures, 2.8 eV apart.", "In 11 random cases on flat metals, a wider cell changed barriers by a mean of 0.01 eV (3% of their mean size) and at most 0.07 eV, and adsorption energies by a mean of 0.04 eV (1% of their mean size) and at most 0.11 eV. In one more the two cells' lowest sites were unlike structures, 1.1 eV apart."], "meanings": "An adsorption energy is from the clean slab and the free atom, and is negative where the atom binds. A barrier for hopping is the highest saddle on the lowest route that was found from the adatom's lowest site to a copy of it, less that site's energy. A structure counts as rearranged, and not as a site, if an atom of the slab has left its place, or if the adatom lies over 2 Å below where it would touch the slab from above (by covalent radii).", "energies_eV": {"barrier for hopping, in the easiest direction": {"r²SCAN+rVV10": 0.622, "PBEsol": 0.578, "RPBE": 0.548}, "adsorption energy": {"r²SCAN+rVV10": -4.525, "PBEsol": -4.457, "RPBE": -3.789}}, "agreement_between_methods": ["The barrier for hopping spans 0.074 eV among these 3 methods, or 13% of their mean size.", "The adsorption energy spans 0.736 eV among these 3 methods, or 17% of their mean size.", "They agree on the sign of each energy that more than one of them gives."], "rates_per_second": {"about": "At 25, 100, 250 and 400 °C, for crossing one copy of that saddle from the site that its barrier counts from, by transition-state theory with no tunnelling or recrossing. Every method takes r²SCAN+rVV10's prefactors, which treat the adatom alone, on a held slab, as a quantum harmonic oscillator. The prefactors haven't been checked against measurements, and an error of 0.1 eV in a barrier changes a rate 49-fold at 25 °C and 5.6-fold at 400 °C.", "hopping, in the easiest direction": {"prefactor": "5.0e12, 4.9e12, 4.8e12, 4.8e12 (from vibrations of 4.0, 7.3 and 9.1 THz at the site, and 6.3 and 8.9 THz across the saddle)", "r²SCAN+rVV10": "1.5e2, 1.9e4, 4.9e6, 1.1e8", "PBEsol": "8.4e2, 7.6e4, 1.3e7, 2.3e8", "RPBE": "2.7e3, 1.9e5, 2.5e7, 3.8e8", "fastest_over_slowest": "18, 10, 5.2, 3.6"}}, "routes_in_r²SCAN+rVV10": {"barrier for hopping, in the easiest direction": "Routes of this height span the whole plane. On the corrected potential one of them has 1 move, of 2.8 Å, and advances by (-0.9, 2.7) Å."}, "sites_and_saddles_in_r²SCAN+rVV10": {"lowest site": {"place": "a long bridge (the lattice's own site)", "nearest_neighbours_A": "2 W at 2.55, 2 W at 2.91", "height_over_the_clean_slab's_outermost_atom_A": 1.86, "most_displaced_atom_of_the_slab": "W, by 0.10 Å", "adatom's_Bader_charge_e": 0.76, "adatom's_Hirshfeld_moment_muB": 0.0, "change_in_the_work_function_eV": -0.15, "atoms_around_the_adatom_A": "Al 0.00 0.00 0.00; W -1.00 -1.41 -1.88; W 0.99 1.41 -1.88; W 1.86 -1.32 -1.80; W -1.87 1.32 -1.80; W 0.00 0.00 -3.96"}, "saddle of the hop": {"energy_over_the_lowest_site_eV": 0.622, "place": "a short bridge", "nearest_neighbours_A": "2 W at 2.55", "height_over_the_clean_slab's_outermost_atom_A": 2.03, "most_displaced_atom_of_the_slab": "W, by 0.13 Å", "adatom's_Bader_charge_e": 0.73, "adatom's_Hirshfeld_moment_muB": 0.0, "change_in_the_work_function_eV": -0.18, "adatom's_rough_share_of_the_motion_along_the_path": 0.98, "atoms_around_the_adatom_A": "Al 0.00 0.00 0.00; W -1.53 -0.04 -2.04; W 1.53 0.04 -2.04; W 0.46 2.63 -1.99; W -0.46 -2.63 -1.99; W -2.36 2.64 -2.01; W 2.36 -2.64 -2.01"}}, "clean_surface": {"work_function_eV": {"r²SCAN+rVV10": 4.85, "PBEsol": 4.8, "RPBE": 4.55}, "top_layer's_d_band_centre_from_the_Fermi_level_eV": {"r²SCAN+rVV10": {"W": 0.07}}}, "free_atom": {"moment_muB": {"r²SCAN+rVV10": 1.0, "PBEsol": 1.0, "RPBE": 1.0}}, "run_times": ["r²SCAN+rVV10 relaxation of a bulk metal in the DFT code (1 atoms): 9 s on 8 vCPUs (AMD EPYC).", "r²SCAN+rVV10 relaxation of a clean slab (64 atoms): 387 s on 16 vCPUs (AMD EPYC).", "search for sites and paths on the learned potential PET-MAD-S v1.6.0 (65 atoms): 146 s on 8 vCPUs (AMD EPYC).", "r²SCAN+rVV10 single points that steer the search in the DFT code (65 atoms): 16 s on one H100.", "search for sites and paths on the learned potential PET-MAD-S v1.6.0, corrected to the DFT points so far, 2 runs (65 atoms): 107 to 126 s each on 8 vCPUs (AMD EPYC, Intel Xeon).", "r²SCAN+rVV10 points that settle a minimum, and its search for lower states, in the DFT code (65 atoms): 36 s on one H100.", "r²SCAN+rVV10 points that settle a saddle, and its search for lower states, in the DFT code (65 atoms): 43 s on one H100.", "r²SCAN+rVV10 single point of a clean slab, with the search for lower states, in the DFT code (64 atoms): 811 s on 16 vCPUs (Intel Xeon).", "r²SCAN+rVV10 states of a free atom in the DFT code (1 atoms): 222 s on 8 vCPUs (AMD EPYC).", "r²SCAN+rVV10 single points for the adatom's vibrations in the DFT code, 2 runs (65 atoms): 21 to 23 s each on one H100.", "PBEsol relaxation of a bulk metal in the DFT code (1 atoms): 8 s on 8 vCPUs (AMD EPYC).", "PBEsol relaxation of a clean slab, 2 runs (64 atoms): 20 to 214 s each on 16 vCPUs (AMD EPYC).", "PBEsol single point of a clean slab, with the search for lower states, in the DFT code (64 atoms): 203 s on 16 vCPUs (AMD EPYC).", "PBEsol states of a free atom in the DFT code (1 atoms): 65 s on 8 vCPUs (AMD EPYC).", "PBEsol points that settle a minimum, and its search for lower states, in the DFT code (65 atoms): 29 s on one H100.", "PBEsol points that settle a saddle, and its search for lower states, in the DFT code (65 atoms): 29 s on one H100.", "RPBE relaxation of a bulk metal in the DFT code (1 atoms): 7 s on 8 vCPUs (AMD EPYC).", "RPBE relaxation of a clean slab, 2 runs (64 atoms): 21 to 214 s each on 16 vCPUs (AMD EPYC).", "RPBE single point of a clean slab, with the search for lower states, in the DFT code (64 atoms): 213 s on 16 vCPUs (AMD EPYC).", "RPBE states of a free atom in the DFT code (1 atoms): 41 s on 8 vCPUs (AMD EPYC).", "RPBE points that settle a minimum, and its search for lower states, in the DFT code (65 atoms): 31 s on one H100.", "RPBE points that settle a saddle, and its search for lower states, in the DFT code (65 atoms): 47 s on one H100."]}